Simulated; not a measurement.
{"formula": "La2AsS", "space_group": "R-3m", "property": "plasma frequency and Fermi velocity", "method": {"name": "r²SCAN+rVV10", "program": "The DFT code and BoltzTraP2 26.3.1", "known_error": "In our tests on 28 metals, its plasma frequencies missed the measured ones by 13% in the median and were mostly too high, most of all in the magnets Fe and FeSn, at 1.7 and 2.6 times the measured."}, "notes": ["BoltzTraP2 interpolated the bands from 213 irreducible k-points. The sums over the Fermi surface are at 300 K, without spin–orbit coupling. The plasma frequency is Drude's, unscreened. All electrons are taken to have one mean free path λ, which isn't calculated. Correlations that make electrons heavier are left out."], "values": {"plasma_frequency_eV": 4.16, "rms_fermi_velocity_1e5_m_per_s": 7.12, "resistivity_times_mean_free_path_1e-16_ohm_m2": 20.8, "lowest_plasma_frequency_eV": 3.95, "highest_plasma_frequency_eV": 4.56, "resistivity_times_mean_free_path_along_best_axis_1e-16_ohm_m2": 17.6, "resistivity_times_mean_free_path_along_worst_axis_1e-16_ohm_m2": 22.8}, "structure": {"cell": {"a": 4.273, "c": 20.749}, "sites": [["La", "6c", 0, 0, 0.2493], ["As", "3a", 0, 0, 0], ["S", "3b", 0, 0, 0.5]], "relaxed_in": "r²SCAN+rVV10", "starting_structure": "a calculated one from the Alexandria database"}, "ground_state": {"method": "r²SCAN+rVV10", "program": "dft", "energy_above_hull_meV_per_atom": 0, "magnetic_order": "none"}, "notes_on_the_results": {"notes": ["The plasma frequency is 3.95 eV in the ab plane and 4.56 along c, with a root mean square of 4.16. On their own k-mesh, these sums have 0.36 states per eV and atom at the Fermi level.", "The resistivity times λ is 22.8 × 10⁻¹⁶ Ω m² in the ab plane and 17.6 along c, with a harmonic mean of 20.8."]}, "run_times": {"this_property": ["r²SCAN+rVV10 single point with band energies, 2 runs (4 atoms, 500 k-points): 11 s (bands at 98 k-points) and 15 s (bands at 213 k-points) on 4 vCPUs (AMD EPYC).", "r²SCAN+rVV10 single point with band energies (4 atoms, 500 k-points, bands at 320 k-points): 6 s on 16 vCPUs (AMD EPYC).", "BoltzTraP2, band interpolation and Boltzmann transport, 2 runs (4 atoms, 2 bands): 5 s (98 irreducible k-points) and 6 s (213 irreducible k-points) on 4 vCPUs (AMD EPYC).", "Together these used 4.1 vCPU-minutes."]}}